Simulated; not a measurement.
{"formula": "LiMnO(AsO4)", "space_group": "P-1", "property": "magnetic ground state among collinear orders", "method": {"name": "r²SCAN+U (U = 1.7 eV on Mn)", "program": "dft", "known_error": "On oxides and halides with a U in our tests, it told rightly whether a magnet has a net moment or is an antiferromagnet in 158 of 184, missed measured ordered moments by 0.3 μB on average, and gave an order to 10 of 11 that really have none. Its competing phases and elements may have used one too. Put on one zero, their energies agreed within 0.13 meV per atom in nine of ten, but about one magnetic run in fifty ended in another state."}, "notes": ["The moments are spins alone, and a site's is that within a sphere whose radius is about 0.4 of its atom's shortest bond.", "A label such as Mn1 counts that element's sites, in the structure's order.", "In our tests on oxides, the gap in r²SCAN with a U missed measured ones by 0.5 eV on average, and was about as often too wide as too narrow."], "caution": "Some of these results are doubtful; see the notes after them.", "structure": {"cell": {"a": 5.147, "b": 5.362, "c": 6.858, "alpha": 105.13, "beta": 102.8, "gamma": 106.8}, "sites": [["Li", "2i", 0.3355, 0.7257, 0.2915], ["Mn", "1a", 0, 0, 0], ["Mn", "1b", 0, 0, 0.5], ["As", "2i", 0.3095, 0.6741, 0.7584], ["O", "2i", 0.0319, 0.6512, 0.8552], ["O", "2i", 0.0962, 0.9435, 0.2541], ["O", "2i", 0.2946, 0.8593, 0.5908], ["O", "2i", 0.3008, 0.3617, 0.6143], ["O", "2i", 0.3867, 0.2022, 0.0329]], "relaxed_in": "r²SCAN+U (U = 1.7 eV on Mn)", "starting_structure": "a calculated one from the Materials Project"}, "values": {"magnetic_order": "antiferromagnetic", "kind_of_order_is_decided_in_this_method": true, "net_moment_μB_per_formula_unit": 0.0, "site_moments_μB": {"Mn1": [2.45, -2.45], "Mn2": [2.47, -2.47]}, "list_of_orders": [{"order": "the ground state's order (spins opposed in all of the Mn1–Mn2 pairs at 3.44 Å, none of the Mn1–Mn1 pairs at 5.15 Å and all at 5.36 Å)", "energy_meV_per_magnetic_atom": -14.2}, {"order": "spins opposed in all of the Mn1–Mn2 pairs at 3.44 Å, all of the Mn1–Mn1 pairs at 5.15 Å and all at 5.36 Å", "energy_meV_per_magnetic_atom": -14.1}, {"order": "spins opposed in all of the Mn1–Mn2 pairs at 3.44 Å, all of the Mn1–Mn1 pairs at 5.15 Å and none at 5.36 Å", "energy_meV_per_magnetic_atom": -12.7}, {"order": "parallel spins", "energy_meV_per_magnetic_atom": 0}]}, "ground_state": {"method": "r²SCAN+U", "program": "dft", "energy_above_hull_meV_per_atom": 30}, "notes_on_the_results": {"notes": ["By their coarse meshes of k-points, the list's energies can be several meV off.", "Spins are opposed in all of the Mn1–Mn2 pairs at 3.43 Å. The spins form alternating (0 1 −2) layers, 3.2 Å apart.", "This is the lowest state found from 13 collinear starts. The list's distances and energies, per Mn, are from rougher runs with fewer k-points, on the structure relaxed from parallel spins. With the two compared states relaxed and with the full k-points, this state lies 17.4 meV per Mn below parallel spins. The list leaves out further states, from −10.6 up."]}}